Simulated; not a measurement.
{"formula": "BaSr2CaSb2O", "space_group": "I4mm", "property": "electronic permittivity and Born charges", "method": {"name": "HSE06 perturbation theory, with the ions held, on the structure from r²SCAN+rVV10", "program": "dft", "known_error": "In our tests of HSE06 on 19 crystals without moments, the electronic permittivity was typically 2% from the measured one, and at worst 35% too low."}, "notes": ["The indices and the reflectance, at normal incidence, hold well below the gap and above the vibrations, and the polarisability is by Clausius and Mossotti's relation. A single permittivity is a mean over directions, and the single index and the reflectance follow from the mean electronic permittivity. The principal indices are listed lowest first, and the birefringence is their spread.", "Tensors have x along a and y in the plane of a and b, and a Born tensor is that of the atom at its site's listed position, with a row for each direction of the field. An element's sites are numbered in the structure's order.", "The structure's stability wasn't tested in HSE06.", "The values leave out spin–orbit coupling.", "The remaining notes are on the crystal's structure and ground state.", "The gap in r²SCAN+rVV10 is typically 20 to 30% too narrow, by our tests.", "With spin–orbit coupling a gap in r²SCAN+rVV10 is usually too narrow, so it needn't be nearer the real one than the gap without."], "caution": "Some of these results are doubtful; see the notes after them.", "values": {"electronic_permittivity": 7.28, "refractive_index": 2.7, "principal_refractive_indices": [2.658, 2.719, 2.719], "birefringence": 0.061, "reflectance_below_the_gap": 0.211, "electronic_polarisability_Å3_per_formula_unit": 34.8, "electronic_permittivity_tensor": [[7.39, 0, 0], [0, 7.39, 0], [0, 0, 7.06]], "born_charges_e": [{"site": "Ba", "mean": 2.29, "tensor": [[2.44, 0, 0], [0, 2.44, 0], [0, 0, 2.01]]}, {"site": "Sr", "mean": 2.32, "tensor": [[2.64, 0, 0], [0, 2.0, 0], [0, 0, 2.33]]}, {"site": "Ca", "mean": 2.49, "tensor": [[2.55, 0, 0], [0, 2.55, 0], [0, 0, 2.37]]}, {"site": "Sb1", "mean": -3.19, "tensor": [[-3.31, 0, 0], [0, -3.31, 0], [0, 0, -2.96]]}, {"site": "Sb2", "mean": -3.11, "tensor": [[-3.05, 0, 0], [0, -3.05, 0], [0, 0, -3.24]]}, {"site": "O", "mean": -3.12, "tensor": [[-3.27, 0, 0], [0, -3.27, 0], [0, 0, -2.84]]}]}, "structure": {"cell": {"a": 4.958, "c": 17.539}, "sites": [["Ba", "2a", 0, 0, 0], ["Sr", "4b", 0, 0.5, 0.182], ["Ca", "2a", 0, 0, 0.336], ["Sb", "2a", 0, 0, 0.5421], ["Sb", "2a", 0, 0, 0.8123], ["O", "2a", 0, 0, 0.2039]], "relaxed_in": "r²SCAN+rVV10", "starting_structure": "a calculated one from the Open Quantum Materials Database"}, "ground_state": {"method": "r²SCAN+rVV10", "program": "dft", "energy_above_hull_meV_per_atom": 80, "magnetic_order": "none"}, "notes_on_the_results": {"notes": ["Those differ slightly, which adds to the error of any difference between the runs, and can by itself fail a check.", "The field's k-mesh was a little too coarse. So HSE06's response is corrected by two thirds of the change that r²SCAN shows from that mesh to a converged one, since HSE06's electronic permittivity changed by about that share in our tests. Uncorrected, the mean electronic permittivity is 7.07.", "Where the gap without exact exchange is narrow or closed, as it is here, HSE06's electronic permittivity can be far off."]}, "run_times": {"this_property": ["HSE06 single point (7 atoms, 36 k-points): 13 s on 16 vCPUs (Intel Xeon).", "HSE06 DFPT permittivity and Born charges with their ground state (7 atoms, 36 k-points): 14 min on 16 vCPUs (Intel Xeon).", "r²SCAN DFPT permittivity and Born charges with their ground state (7 atoms, 36 k-points): 1.9 min on 4 vCPUs (Intel Xeon).", "r²SCAN DFPT permittivity and Born charges with their ground state (7 atoms, 100 k-points, 600-point k-mesh for the density and further k-points of its own for the field's response): 55 s on 16 vCPUs (AMD EPYC).", "Together these used 4.0 vCPU-hours."]}}